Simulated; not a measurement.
{"formula": "Pd3Pt2Cu3", "space_group": "Immm", "property": "optical response and colour of a metal", "method": {"name": "r²SCAN", "program": "dft", "known_error": "In our tests on 21 metals, its reflectance near 633 nm missed the measured one by 4 percentage points in the median, but by 19 to 28 in copper, TiN and AuAl₂, and in an earlier test by 38 in VN."}, "notes": ["The spectrum is that of independent particles, without local fields or spin–orbit coupling. The free electrons' damping isn't calculated, but taken as 0.1 eV. The transitions between bands are smeared by 0.1 eV, and their lifetimes, which would smooth peaks and dips, are left out.", "A reflectance is a flat surface's at normal incidence, and the colour is that of its mirror reflection in daylight. They and ε are means over polarisations. The film is free-standing and has that mean ε, and the sunlight is AM1.5G. The sphere is far smaller than the wavelength, and a value for a range is a mean over photon energy.", "r²SCAN puts the filled d bands of Cu too high, so any transitions from them begin too low, in a true metal by some tenths of an eV.", "The lowest plasmon is taken as the first energy at which ε₁ rises through zero with an ε₂ under 2, or under 5 if that zero is sharp."], "values": {"unscreened_plasma_energy_of_free_electrons_eV": 5.3, "least_unscreened_plasma_energy_over_polarisations_eV": 4.68, "polarisation_of_plasmon_and_onset": "along a", "lowest_plasmon_eV": null, "interband_onset_eV": null, "reflectance_percent": {"450 nm": 62, "550 nm": 67, "633 nm": 71, "650 nm": 72}, "permittivity_at_633_nm": {"ε1": -16, "ε2": 20}, "interband_ε2": {"0.5 eV": 100, "0.75 eV": 63, "1 eV": 47, "1.25 eV": 42, "1.5 eV": 33, "2 eV": 19, "3 eV": 11, "5 eV": 5.0}, "plasmonic_quality_−ε1/ε2_at_633_nm": 0.78, "colour_CIELAB": {"L*": 86, "a*": 1, "b*": 4, "C*": 4}, "sunlight_absorbed_by_an_opaque_piece_percent": 28, "daylight_through_a_10_nm_film_percent": 23, "width_of_hyperbolic_range_eV": 0.0, "absorption_of_a_small_sphere_in_water_um2_per_um3": {"400 to 700 nm": 15, "700 to 1350 nm": 3.2}, "mean_interband_ε2_from_800_to_2500_nm": 52}, "structure": {"cell": {"a": 3.683, "b": 3.884, "c": 15.488}, "sites": [["Pd", "2a", 0, 0, 0], ["Pd", "4j", 0.5, 0, 0.3797], ["Pt", "4i", 0, 0, 0.2461], ["Cu", "2c", 0.5, 0.5, 0], ["Cu", "4j", 0.5, 0, 0.1224]], "relaxed_in": "r²SCAN", "starting_structure": "a calculated one from the Alexandria database"}, "ground_state": {"method": "r²SCAN", "program": "dft", "energy_above_hull_meV_per_atom": 26, "magnetic_order": "none"}, "notes_on_the_results": {"notes": ["The free electrons' plasma energy is 5.30 eV (6.0 along a, 5.2 along b and 4.7 along c). The plasmon is given for light polarised along a, where the crystal conducts best. That polarisation's ε₁ first rises through zero at 7.45 eV, but with an ε₂ of 2.9 that is too damped to count as a plasmon. With such a loss a zero counts only if its width is under a fifth of its energy, and this one's width is 5.29 eV. That polarisation has no plasmon up to 24 eV.", "For light polarised along a, the ε₂ of the transitions between bands is already over 1 at 0.3 eV, the lowest energy that is looked at, so no onset is given.", "At 633 nm, depending on the polarisation, it reflects 70% along a, 75% along b and 68% along c, a contrast of 7 points.", "The absorption of a small sphere of it in water has no strong, clear peak between 0.5 and 5 eV, but rises to 96 μm² per μm³ by 5 eV. The sphere's plasmon needs ε₁ near −3.5 and a small ε₂.", "From 7.15 eV to 7.46 eV, ε₁ is negative for one polarisation and positive for another. But to count as hyperbolic it has to be larger in size than ε₂ in both, and no such range is 0.05 eV wide. Within that stretch it comes nearest at 7.29 eV, where ε is −0.17 + 3.1i along a, −0.17 + 2.9i along b and 0.17 + 2.9i along c."]}, "run_times": {"this_property": ["r²SCAN single point with independent-particle optics (8 atoms, 512 k-points, 135 bands, k·p interpolation between the k-points): 3.0 min on 4 vCPUs (AMD EPYC)."]}}